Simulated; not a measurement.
{"formula": "YbCoGe2", "space_group": "Cmcm", "property": "Bader charges", "method": {"name": "r²SCAN, with Bader's analysis of the density", "program": "our DFT code", "known_error": "In our tests on over 100 crystals, our DFT code's and VASP's mean charges of an element differed by 0.01 e in the median, and by about 0.3 e at most, in perchlorates, where our DFT code's match a calculation with all the electrons."}, "notes": ["Sites are numbered by element in the order of the structure's list, and are given only where an element's atoms differ by 0.05 e or more.", "A Bader charge is not an oxidation state: in a salt it's usually smaller, and in an alloy it also counts how the atoms share the space.", "Our own script averages the atoms' charges, and gives any maximum of the density on a bond between two like atoms of a non-metal or metalloid to those atoms.", "Electrons between the atoms, as in an electride, count as an atom's unless the density has a maximum there.", "The values leave out spin–orbit coupling.", "The remaining notes are on the crystal's structure and ground state.", "r²SCAN binds trivalent Yb too weakly, by about 0.6 eV for each Yb atom beyond its usual error, and divalent YbCl₂ by 0.4, in our tests against measurement. It also puts Yb's filled 4f levels too high, which narrows the gap of a compound of divalent Yb or closes it. r²SCAN puts the magnetic metals Cr, Fe and Co too low in energy beside many of their compounds, so one that has been made can seem unstable, most of all where that element is among its competing phases."], "caution": "The crystal's structure or ground state is in some doubt; see the notes after the results.", "structure": {"cell": {"a": 4.166, "b": 16.548, "c": 4.063}, "sites": [["Yb", "4c", 0, 0.1087, 0.25], ["Co", "4c", 0, 0.319, 0.25], ["Ge", "4c", 0, 0.4548, 0.25], ["Ge", "4c", 0, 0.7505, 0.25]], "relaxed_in": "r²SCAN", "starting_structure": "a calculated one from the Materials Project"}, "values": {"mean_charges_e": {"Yb": 1.46, "Co": -0.5, "Ge": -0.48}, "charges_of_unlike_sites_e": {"Ge1": -0.73, "Ge2": -0.23}, "mean_basin_volumes_Å3": {"Yb": 15.9, "Co": 14.3, "Ge": 19.9}}, "ground_state": {"method": "r²SCAN", "program": "our DFT code", "energy_above_hull_meV_per_atom": 13, "magnetic_order": "none"}, "notes_on_the_results": {"notes": ["The remaining notes are on the crystal's structure and ground state.", "Learned potentials relaxed some other structures of this formula and put them higher, and DFT didn't calculate them, so one may still be lower.", "Spin–orbit coupling takes the ground state's density of states at the Fermi level from 0.86 to 1.45 per eV per atom. So large a change may come from a sharp peak, and is then unreliable."]}, "run_times": {"this_property": ["Our DFT code, r²SCAN single point with Bader charges (8 atoms, 576 k-points): 74 s on 4 vCPUs (AMD EPYC)."]}}